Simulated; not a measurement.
{"series": "elimination from an adsorbed fragment, as the site's atoms change (reaction: SiH₂CH₃* + H* → SiH₂* + CH₄(g); crystal: Si; face: (001)-2×1; cover of the other sites: H; site: the two atoms of one dimer)", "what_changes": "the site's atoms", "about": "These values are gathered from the members' own records, and the series may have further members that aren't given here. A pair of members is compared in the methods that have both. The methods disagree on it if two put it in opposite orders, each by more than any stated margin, and it's otherwise too close to tell if one is within that margin. Signs are counted likewise. A percentage is null where the mean size is within the margin. Agreement between methods doesn't show that they're right.", "quantities": [{"quantity": "the barrier from the lowest earlier minimum on the surface to the saddle, in eV", "methods_and_checks": ["Plane-wave PAW DFT on slabs in the DFT code, with no zero-point terms. A learned potential proposed the structures, r²SCAN+rVV10 converged them, and any other method is a single point on those. This sort of step hasn't been checked against measurements. Where 17 of our saddles' energies from the gas were set against experiments, mostly for small molecules on silicon and metals, r²SCAN+rVV10 was off by 0.38 eV on average (70% of their mean size), and too low in 16. On the same structures the error was 0.30 eV (55%) in rev-vdW-DF2, 0.28 eV (51%) in RPBE. RPBE has no dispersion term, so can put a state that dispersion binds, as it does a large adsorbed molecule, far too high. The methods' agreement is therefore also counted without it. A value “on a cluster” is a hybrid's on the slab, corrected to the named method on a cluster that is cut from it, and so isn't independent of that hybrid's."], "members": [{"member": "at the two atoms of one dimer (Ge–SiH₂CH₃ and Ge–H)", "note": "Its own record lists a doubt.", "r²SCAN+rVV10": 2.55, "CCSD(T) on a cluster": 2.78, "HSE06-D3(BJ)": 2.54, "rev-vdW-DF2": 2.36, "RPBE": 2.47, "ωB97M-V": 2.79}, {"member": "at the two atoms of one dimer (Si–SiH₂CH₃ and Si–H)", "note": "Its own record lists a doubt.", "r²SCAN+rVV10": 2.87, "CCSD(T) on a cluster": 3.1, "HSE06-D3(BJ)": 2.8, "rev-vdW-DF2": 2.7, "RPBE": 2.79, "ωB97M-V": 3.06}], "agreement": {"margin": 0.03, "all methods but CCSD(T) on a cluster and RPBE": {"on_each_member's_sign": {"agree": 2, "disagree": 0}, "on_each_pair's_order": {"agree": 1, "disagree": 0}}, "all methods": {"on_each_member's_sign": {"agree": 2, "disagree": 0}, "on_each_pair's_order": {"agree": 1, "disagree": 0}}, "HSE06-D3(BJ) against r²SCAN+rVV10": {"on_each_member's_sign": {"agree": 2, "disagree": 0}, "on_each_pair's_order": {"agree": 1, "disagree": 0}, "mean_difference": -0.04, "mean_absolute_difference_as_percent_of_the_mean_size": 1.5, "mean_absolute_difference_in_changes_between_members_as_percent_of_their_mean_size": 18.8}, "rev-vdW-DF2 against r²SCAN+rVV10": {"on_each_member's_sign": {"agree": 2, "disagree": 0}, "on_each_pair's_order": {"agree": 1, "disagree": 0}, "mean_difference": -0.18, "mean_absolute_difference_as_percent_of_the_mean_size": 6.6, "mean_absolute_difference_in_changes_between_members_as_percent_of_their_mean_size": 6.2}, "ωB97M-V against r²SCAN+rVV10": {"on_each_member's_sign": {"agree": 2, "disagree": 0}, "on_each_pair's_order": {"agree": 1, "disagree": 0}, "mean_difference": 0.215, "mean_absolute_difference_as_percent_of_the_mean_size": 7.9, "mean_absolute_difference_in_changes_between_members_as_percent_of_their_mean_size": 15.6}, "CCSD(T) on a cluster against r²SCAN+rVV10": {"on_each_member's_sign": {"agree": 2, "disagree": 0}, "on_each_pair's_order": {"agree": 1, "disagree": 0}, "mean_difference": 0.23, "mean_absolute_difference_as_percent_of_the_mean_size": 8.5, "mean_absolute_difference_in_changes_between_members_as_percent_of_their_mean_size": 0.0}, "RPBE against r²SCAN+rVV10": {"on_each_member's_sign": {"agree": 2, "disagree": 0}, "on_each_pair's_order": {"agree": 1, "disagree": 0}, "mean_difference": -0.08, "mean_absolute_difference_as_percent_of_the_mean_size": 3.0, "mean_absolute_difference_in_changes_between_members_as_percent_of_their_mean_size": 0.0}}}, {"quantity": "the largest rise on the whole way from the reactants to the products, any desorption included, in eV", "methods_and_checks": ["Plane-wave PAW DFT on slabs in the DFT code, with no zero-point terms. A learned potential proposed the structures, r²SCAN+rVV10 converged them, and any other method is a single point on those. This sort of step hasn't been checked against measurements. Where 17 of our saddles' energies from the gas were set against experiments, mostly for small molecules on silicon and metals, r²SCAN+rVV10 was off by 0.38 eV on average (70% of their mean size), and too low in 16. On the same structures the error was 0.30 eV (55%) in rev-vdW-DF2, 0.28 eV (51%) in RPBE. RPBE has no dispersion term, so can put a state that dispersion binds, as it does a large adsorbed molecule, far too high. The methods' agreement is therefore also counted without it. A value “on a cluster” is a hybrid's on the slab, corrected to the named method on a cluster that is cut from it, and so isn't independent of that hybrid's."], "members": [{"member": "at the two atoms of one dimer (Ge–SiH₂CH₃ and Ge–H)", "note": "Its own record lists a doubt.", "r²SCAN+rVV10": 2.55, "CCSD(T) on a cluster": 2.78, "HSE06-D3(BJ)": 2.54, "rev-vdW-DF2": 2.36, "RPBE": 2.47, "ωB97M-V": 2.79}, {"member": "at the two atoms of one dimer (Si–SiH₂CH₃ and Si–H)", "note": "Its own record lists a doubt.", "r²SCAN+rVV10": 2.87, "CCSD(T) on a cluster": 3.1, "HSE06-D3(BJ)": 2.8, "rev-vdW-DF2": 2.7, "RPBE": 2.79, "ωB97M-V": 3.06}], "agreement": {"margin": 0.03, "all methods but CCSD(T) on a cluster and RPBE": {"on_each_member's_sign": {"agree": 2, "disagree": 0}, "on_each_pair's_order": {"agree": 1, "disagree": 0}}, "all methods": {"on_each_member's_sign": {"agree": 2, "disagree": 0}, "on_each_pair's_order": {"agree": 1, "disagree": 0}}, "HSE06-D3(BJ) against r²SCAN+rVV10": {"on_each_member's_sign": {"agree": 2, "disagree": 0}, "on_each_pair's_order": {"agree": 1, "disagree": 0}, "mean_difference": -0.04, "mean_absolute_difference_as_percent_of_the_mean_size": 1.5, "mean_absolute_difference_in_changes_between_members_as_percent_of_their_mean_size": 18.8}, "rev-vdW-DF2 against r²SCAN+rVV10": {"on_each_member's_sign": {"agree": 2, "disagree": 0}, "on_each_pair's_order": {"agree": 1, "disagree": 0}, "mean_difference": -0.18, "mean_absolute_difference_as_percent_of_the_mean_size": 6.6, "mean_absolute_difference_in_changes_between_members_as_percent_of_their_mean_size": 6.2}, "ωB97M-V against r²SCAN+rVV10": {"on_each_member's_sign": {"agree": 2, "disagree": 0}, "on_each_pair's_order": {"agree": 1, "disagree": 0}, "mean_difference": 0.215, "mean_absolute_difference_as_percent_of_the_mean_size": 7.9, "mean_absolute_difference_in_changes_between_members_as_percent_of_their_mean_size": 15.6}, "CCSD(T) on a cluster against r²SCAN+rVV10": {"on_each_member's_sign": {"agree": 2, "disagree": 0}, "on_each_pair's_order": {"agree": 1, "disagree": 0}, "mean_difference": 0.23, "mean_absolute_difference_as_percent_of_the_mean_size": 8.5, "mean_absolute_difference_in_changes_between_members_as_percent_of_their_mean_size": 0.0}, "RPBE against r²SCAN+rVV10": {"on_each_member's_sign": {"agree": 2, "disagree": 0}, "on_each_pair's_order": {"agree": 1, "disagree": 0}, "mean_difference": -0.08, "mean_absolute_difference_as_percent_of_the_mean_size": 3.0, "mean_absolute_difference_in_changes_between_members_as_percent_of_their_mean_size": 0.0}}}, {"quantity": "the reaction energy, in eV", "methods_and_checks": ["Plane-wave PAW DFT on slabs in the DFT code, with no zero-point terms. A learned potential proposed the structures, r²SCAN+rVV10 converged them, and any other method is a single point on those. This sort of step hasn't been checked against measurements. Where 17 of our saddles' energies from the gas were set against experiments, mostly for small molecules on silicon and metals, r²SCAN+rVV10 was off by 0.38 eV on average (70% of their mean size), and too low in 16. On the same structures the error was 0.30 eV (55%) in rev-vdW-DF2, 0.28 eV (51%) in RPBE. RPBE has no dispersion term, so can put a state that dispersion binds, as it does a large adsorbed molecule, far too high. The methods' agreement is therefore also counted without it. A value “on a cluster” is a hybrid's on the slab, corrected to the named method on a cluster that is cut from it, and so isn't independent of that hybrid's."], "members": [{"member": "at the two atoms of one dimer (Ge–SiH₂CH₃ and Ge–H)", "note": "Its own record lists a doubt.", "r²SCAN+rVV10": 0.95, "HSE06-D3(BJ)": 1.02, "rev-vdW-DF2": 0.86, "RPBE": 0.65, "ωB97M-V": 1.15}, {"member": "at the two atoms of one dimer (Si–SiH₂CH₃ and Si–H)", "note": "Its own record lists a doubt.", "r²SCAN+rVV10": 1.11, "HSE06-D3(BJ)": 1.16, "rev-vdW-DF2": 1.07, "RPBE": 0.82, "ωB97M-V": 1.29}], "agreement": {"margin": 0.03, "all methods but RPBE": {"on_each_member's_sign": {"agree": 2, "disagree": 0}, "on_each_pair's_order": {"agree": 1, "disagree": 0}}, "all methods": {"on_each_member's_sign": {"agree": 2, "disagree": 0}, "on_each_pair's_order": {"agree": 1, "disagree": 0}}, "HSE06-D3(BJ) against r²SCAN+rVV10": {"on_each_member's_sign": {"agree": 2, "disagree": 0}, "on_each_pair's_order": {"agree": 1, "disagree": 0}, "mean_difference": 0.06, "mean_absolute_difference_as_percent_of_the_mean_size": 5.8, "mean_absolute_difference_in_changes_between_members_as_percent_of_their_mean_size": 12.5}, "rev-vdW-DF2 against r²SCAN+rVV10": {"on_each_member's_sign": {"agree": 2, "disagree": 0}, "on_each_pair's_order": {"agree": 1, "disagree": 0}, "mean_difference": -0.065, "mean_absolute_difference_as_percent_of_the_mean_size": 6.3, "mean_absolute_difference_in_changes_between_members_as_percent_of_their_mean_size": 31.2}, "ωB97M-V against r²SCAN+rVV10": {"on_each_member's_sign": {"agree": 2, "disagree": 0}, "on_each_pair's_order": {"agree": 1, "disagree": 0}, "mean_difference": 0.19, "mean_absolute_difference_as_percent_of_the_mean_size": 18.4, "mean_absolute_difference_in_changes_between_members_as_percent_of_their_mean_size": 12.5}, "RPBE against r²SCAN+rVV10": {"on_each_member's_sign": {"agree": 2, "disagree": 0}, "on_each_pair's_order": {"agree": 1, "disagree": 0}, "mean_difference": -0.295, "mean_absolute_difference_as_percent_of_the_mean_size": 28.6, "mean_absolute_difference_in_changes_between_members_as_percent_of_their_mean_size": 6.2}}}]}